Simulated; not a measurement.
{"formula": "Sb2Te2Se", "space_group": "R-3m", "property": "point defect", "of": {"defect": "interstitial Te"}, "method": {"name": "HSE06 supercell at one k-point, with the atoms held where r²SCAN+rVV10 left them after a search in PBEsol, and corrected for its size", "program": "VASP 6.6.1, with our DFT code for the band gap and the permittivities, and pydefect 0.10.1 for the correction", "known_error": "This sort of defect wasn't checked systematically, but donors' levels deeper than 0.1 eV were 0.3 eV from measured ones on average, and anion vacancies' 0.5 eV."}, "notes": ["Each charge's spin was chosen in PBEsol, at a k-point that splits degenerate levels, so a higher one may be the true one. Only its likeliest places were calculated, so a lower one may have been missed. Only the nearest neighbours are listed, so longer bonds may be left out.", "The remaining notes are on the crystal's structure and ground state.", "The ground state's two gaps alone don't show whether spin–orbit coupling has inverted the bands.", "Without spin–orbit coupling, a narrow gap in r²SCAN+rVV10 of a compound of Sb, Te, Hg or Tl can be too wide as well as too narrow.", "With spin–orbit coupling a gap in r²SCAN+rVV10 is usually too narrow, unless the bands are inverted, so it needn't be nearer the real one than the gap without."], "caution": "Some of these results are doubtful; see the notes after them.", "values": {"host_band_gap_eV": 0.35, "further_charges_may_be_stable": true}, "structure": {"cell": {"a": 4.199, "c": 30.499}, "sites": [["Sb", "6c", 0, 0, 0.3919], ["Te", "6c", 0, 0, 0.218], ["Se", "3a", 0, 0, 0]], "relaxed_in": "r²SCAN+rVV10", "starting_structure": "a measured one from the Crystallography Open Database"}, "ground_state": {"method": "r²SCAN+rVV10", "program": "our DFT code", "energy_above_hull_meV_per_atom": 0, "magnetic_order": "none"}, "notes_on_the_results": {"notes": ["Charges from +2 to −2 were calculated, in a supercell of 50 atoms whose images lie 11.1 Å apart. There, at one mean-value k-point, away from Γ, VASP relaxed 24 defect structures with PBEsol, and then, with r²SCAN+rVV10, the best at each charge that the defect held. A relaxation stops, often at its first step in the second functional, once it is predicted to gain under 4 meV more in the first or 8 meV in the second, and that gain is counted. One that runs out of steps may have up to 50 meV left. The size correction (after Kumagai and Oba) uses a static permittivity of 20 to 151 by axis, from our DFT code's perturbation theory with r²SCAN. That functional gives this crystal a direct gap of only 0.21 eV, so the permittivity is a rough one, from a coarse k-mesh that avoids the points of high symmetry.", "VASP then ran HSE06 on five of the defect's structures and on the perfect cell, with the atoms held. Those are the states that were stable in r²SCAN or might become so, and the hybrid hasn't tested any other charge. The valence-band top is the perfect cell's highest level, moved by r²SCAN's step from its k-point to the true top, and the gap of 0.3 eV is HSE06's by our DFT code. These values leave out spin–orbit coupling, which narrows the ground state's gap by 0.11 eV.", "A charge of +1 or +2 isn't counted, since its last carriers may belong to the host, and stay near the defect only in so small a cell. But it may be a real state of the defect.", "As the Fermi level rises through the gap, the defect's charge seems to go from +2 to +1, then 0. (+2/+1) isn't settled, and came out 0.02 eV above the valence-band top and 0.33 eV below the conduction-band bottom. (+1/0) isn't settled, and came out 0.04 eV above the valence-band top and 0.31 eV below the conduction-band bottom. No negative state was found to be stable in the gap (though the crossing (0/−1) lies only 0.36 eV inside the conduction band).", "Counting from the valence-band top, the study from r²SCAN+rVV10's energies, in the same gap, has no level in the gap.", "At a charge of 0, it has 3 Te at 2.73 to 3.27 Å and 1 Sb at 2.84 Å, and one Te atom has moved 1.4 Å away from it. At a charge of +1, with one unpaired electron and 32% of the atoms' spin on one Te, it has 1 Te at 2.67 Å and 1 Sb at 2.90 Å, and one Te atom has moved 1.2 Å away from it. At a charge of +2, it has 3 Te at 2.70 to 3.18 Å and 1 Sb at 2.96 Å, and one Te atom has moved 1.1 Å away from it.", "That near the valence-band top, and at so high a charge, (+2/+1) may not lie in the gap at all, given the error of the correction for the cell's size. Not every starting structure settled in the search for a distortion that traps a hole at a charge of −2, so a lower state at a charge of −1 may have been missed.", "The remaining notes are on the crystal's structure and ground state.", "Learned potentials relaxed some other structures of this formula and put them higher, and DFT didn't calculate them, so one may still be lower."]}, "run_times": {"this_property": ["Our DFT code, r²SCAN single point, 2 runs (5 atoms): 6 s (100 k-points) and 8 s (338 k-points) on 4 vCPUs (AMD EPYC).", "Our DFT code, r²SCAN single point with band energies, 4 runs (5 atoms): from 3 s (121 k-points, bands at 4 k-points) to 10 s (169 k-points, bands at 88 k-points) on 4 vCPUs (AMD EPYC), summing to 22 s.", "Our DFT code, HSE06 single point with band energies, 4 runs (5 atoms, 100 k-points): from 37 s (bands at 3 k-points) to 56 s (bands at 4 k-points) on 16 vCPUs (AMD EPYC), summing to 3.1 min.", "Our DFT code, r²SCAN DFPT permittivity and Born charges with their ground state (5 atoms, 64 k-points): 3.5 min on 4 vCPUs (AMD EPYC).", "Our DFT code, r²SCAN DFPT Γ-point phonons with their ground state (5 atoms, 64 k-points): 4.2 min on 4 vCPUs (AMD EPYC).", "pydefect, finite-size charge corrections, 23 runs: 2 to 3 s each on 4 vCPUs (AMD EPYC), summing to 54 s.", "Its runs, timed or not, include those on the perfect crystal, and the semilocal search for the defect's structures."]}}